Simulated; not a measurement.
{"formula": "CaHg", "space_group": "Pm-3m", "property": "optical response and colour of a metal", "method": {"name": "r²SCAN", "program": "dft", "known_error": "In our tests on 21 metals, its reflectance near 633 nm missed the measured one by 4 percentage points in the median, but by 19 to 28 in copper, TiN and AuAl₂, and in an earlier test by 38 in VN."}, "notes": ["The spectrum is that of independent particles, without local fields or spin–orbit coupling. The free electrons' damping isn't calculated, but taken as 0.1 eV. The transitions between bands are smeared by 0.1 eV, and their lifetimes, which would smooth peaks and dips, are left out.", "A reflectance is a flat surface's at normal incidence, and the colour is that of its mirror reflection in daylight. They and ε are means over polarisations. The film is free-standing and has that mean ε, and the sunlight is AM1.5G. The sphere is far smaller than the wavelength, and a value for a range is a mean over photon energy. The dip is the lowest clear local minimum from 390 to 750 nm, and its place is only rough.", "The lowest plasmon is taken as the first energy at which ε₁ rises through zero with an ε₂ under 2, or under 5 if that zero is sharp. The strongest peak of energy loss can lie far higher."], "caution": "The crystal's structure or ground state is in some doubt; see the notes after the results.", "values": {"unscreened_plasma_energy_of_free_electrons_eV": 6.69, "lowest_plasmon_eV": 6.83, "interband_onset_eV": null, "reflectance_percent": {"450 nm": 53, "550 nm": 68, "633 nm": 75, "650 nm": 75}, "permittivity_at_633_nm": {"ε1": -11, "ε2": 6.4}, "dip_in_reflectance": {"wavelength_nm": 490, "reflectance_percent": 49}, "interband_ε2": {"0.5 eV": 42, "0.75 eV": 12, "1 eV": 8.1, "1.25 eV": 6.5, "1.5 eV": 6.6, "2 eV": 5.4, "3 eV": 4.9, "5 eV": 5.5}, "plasmonic_quality_−ε1/ε2_at_633_nm": 1.7, "colour_CIELAB": {"L*": 85, "a*": 5, "b*": 13, "C*": 14}, "sunlight_absorbed_by_an_opaque_piece_percent": 25, "daylight_through_a_10_nm_film_percent": 54, "absorption_of_a_small_sphere_in_water_um2_per_um3": {"400 to 700 nm": 41, "700 to 1350 nm": 4.3}, "mean_interband_ε2_from_800_to_2500_nm": 11}, "structure": {"cell": {"a": 3.755}, "sites": [["Ca", "1a", 0, 0, 0], ["Hg", "1b", 0.5, 0.5, 0.5]], "relaxed_in": "r²SCAN", "starting_structure": "a calculated one from the Materials Project"}, "ground_state": {"method": "r²SCAN", "program": "dft", "energy_above_hull_meV_per_atom": 0, "magnetic_order": "none"}, "notes_on_the_results": {"notes": ["The mean ε₁ first rises through zero at 4.02 eV, but with an ε₂ of 3.2 that is too damped to count as a plasmon. With such a loss a zero counts only if its width is under a fifth of its energy, and this one's width is 2.00 eV. The lowest zero that is sharp, or has little loss, is the plasmon at 6.83 eV.", "Up to 8 eV, the mean ε₂ of the transitions between bands has local peaks of 8.3 at 1.7 eV, 6.3 at 2.6 eV and 6.0 at 4.9 eV. It is already over 1 at 0.3 eV, the lowest energy that is looked at, so no onset is given. A clear window, in which it stays under 1 just above the plasmon, is looked for only where the plasmon lies under 5 eV.", "Between 0.5 and 5 eV, a small sphere of it in water absorbs with its most prominent peak at 3.48 eV, where its cross-section for each volume is 97 μm² per μm³ and ε is −2.2 + 3.3i. The sphere's plasmon needs ε₁ near −3.5 and a small ε₂.", "The remaining notes are on the crystal's structure and ground state.", "Learned potentials relaxed some other structures of this formula and put them higher, and DFT didn't calculate them, so one may still be lower."]}, "run_times": {"this_property": ["r²SCAN single point with independent-particle optics (2 atoms, 1,024 k-points, 21 empty bands): 15 s on 4 vCPUs (AMD EPYC)."]}}